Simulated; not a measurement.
{"formula": "CuTa2O6", "space_group": "Immm", "property": "relaxed structure and formation energy", "method": {"name": "r²SCAN", "program": "dft", "known_error": "On oxides and halides in our tests, it missed measured formation enthalpies by 0.07 eV per atom and volumes by 1% on average. Its competing phases and elements may have used any of our builds. Put on one zero, their energies agreed within 0.13 meV per atom in nine of ten, but about one magnetic run in fifty ended in another state."}, "notes": ["A learned potential took the relaxation's first steps, and DFT finished it. No distortion of lower symmetry was looked for, except any that an order of spins or orbitals brings, so the crystal may be unstable against one.", "The values with spin–orbit coupling rest on a further run, with no atom moved and the spins started along c. All the others leave it out.", "The hull is built from a list of measured and predicted phases of these elements, in the same method. Most of those were relaxed by a learned potential and then loosely by DFT, which in a few left the potential's cell as it was.", "In our tests the cohesive energies of 22 transition metals missed by 0.4 eV per atom on average, and a compound carries its elements' errors in proportion.", "A label such as Cu1 counts that element's sites, in the structure's order.", "The formation energy is relative to fcc Cu, bcc Ta and O₂ molecules.", "The relaxed crystal is itself among the listed phases, one from the Materials Project.", "Its gap is called direct or indirect in the zone of the magnetic cell, which is twice as large as the crystal's primitive cell and folds its bands.", "r²SCAN can choose the wrong magnetic order, or give one to a crystal that really has none."], "caution": "Some of these results are doubtful; see the notes after them.", "structure": {"cell": {"a": 7.452, "b": 7.548, "c": 7.563}, "sites": [["Cu", "2a", 0, 0, 0], ["Cu", "2c", 0.5, 0.5, 0], ["Ta", "8k", 0.25, 0.25, 0.25], ["O", "8l", 0, 0.3039, 0.206], ["O", "8m", 0.1922, 0, 0.1775], ["O", "8n", 0.313, 0.316, 0]], "relaxed_in": "r²SCAN", "before_relaxation": {"source": "a calculated one from the Materials Project", "space_group": "Immm", "cell": {"a": 7.507, "b": 7.631, "c": 7.639}, "sites": [["Cu", "2a", 0, 0, 0], ["Cu", "2c", 0.5, 0.5, 0], ["Ta", "8k", 0.25, 0.25, 0.25], ["O", "8l", 0, 0.3043, 0.2048], ["O", "8m", 0.1933, 0, 0.1784], ["O", "8n", 0.3132, 0.3144, 0]]}}, "values": {"formation_energy_eV_per_atom": -2.555, "energy_above_hull_meV_per_atom": 20, "cohesive_energy_eV_per_atom": 6.65, "band_gap_eV": 1.29, "gap_is_direct": false, "least_direct_gap_eV": 1.48, "density_g_per_cm3": 8.14, "volume_Å3_per_atom": 11.82, "magnetic_order": "antiferromagnetic", "kind_of_order_is_decided_in_this_method": true, "net_moment_μB_per_formula_unit": 0.0, "formation_energy_with_spin_orbit_eV_per_atom": -2.552, "band_gap_with_spin_orbit_eV": 1.28, "dimensions_of_bonding": 3, "is_polar": false, "nearest_neighbours_Å": {"Ta–O": 1.94, "Cu–O": 1.96}, "neighbours": {"Cu1": "8 O (4 at 1.96 and 4 at 2.77 Å) [CuO₄ square, angles 86 to 94°]", "Cu2": "8 O (4 at 1.97 and 4 at 2.83 Å) [CuO₄ square; 4 more O at 3.19 Å]", "Ta": "6 O (2 at 1.94 and 4 at 2.01 Å) [TaO₆ octahedron, angles 87 to 93°]", "O1": "2 Ta at 1.94 Å (148° apart) and 1 Cu at 2.77 Å", "O2": "2 Cu at 1.96 and 2.83 Å and 2 Ta at 2.01 Å", "O3": "1 Cu at 1.97 Å and 2 Ta at 2.01 Å"}, "shortest_distances_of_other_pairs_Å": {"Cu–Ta": 3.26, "Ta–Ta": 3.73, "Cu–Cu": 3.78}, "lowest_mixture_of_other_formulas": [{"formula": "Ta2O5", "space_group": "C2/c", "share_of_atoms": 0.778, "formation_energy_eV_per_atom": -3.09, "structure_is_by_analogy": true}, {"formula": "CuO", "space_group": "C2/c", "share_of_atoms": 0.222, "formation_energy_eV_per_atom": -0.771, "structure_is_from": "the Materials Project"}], "energy_above_that_mixture_meV_per_atom": 20}, "measured": ["Measured on CuTa2O6 (phase not stated): band gap 2.4 eV (approximate).", "Measured on CuTa2O6 (phase not stated): band gap 2.4 eV."], "notes_on_the_results": {"notes": ["Through its 8 O, each Cu shares edges with 2 Cu and 8 Ta. Through its 6 O, Ta shares edges with 4 Cu, and corners with 6 Ta (Ta–O–Ta 139 to 148°).", "Another structure of this formula, one from OQMD in space group Pmmm, lies 17 meV per atom below the crystal. That structure has a formation energy of −2.573 eV per atom and 11.8 Å³ per atom, and is listed with 36 atoms in its primitive cell. On its own mesh of k-points, that structure's gap is 1.1 eV in r²SCAN (a full calculation may find another magnetic order, and a gap that differs by about 1 eV).", "Without a U, the gap in r²SCAN of a compound with moments on an open d shell can be several times too narrow."]}, "run_times": {"relaxation_and_ground_state": ["The learned potential PET-MAD, first guess at the structure, which DFT may not use (18 atoms): 11 s on 4 vCPUs (AMD EPYC).", "r²SCAN single point, 7 runs (18 atoms): from 11 s (108 k-points, light settings) to 18 s (108 k-points, spin-polarised, light settings) on 4 vCPUs (AMD EPYC), summing to 1.8 min.", "r²SCAN single point, 11 runs (spin-polarised): from 11 s (36 atoms, 48 k-points, light settings) to 30 s (72 atoms, 24 k-points, light settings) on 16 vCPUs (AMD EPYC), summing to 3.8 min.", "r²SCAN relaxation (18 atoms, 108 k-points, spin-polarised, 6 steps): 14 s on 16 vCPUs (AMD EPYC).", "r²SCAN single point with band energies, 3 runs (36 atoms, spin-polarised): from 21 s (3×3×3 k-mesh, bands at 11 k-points) to 43 s (96 k-points, bands at 36 k-points) on 16 vCPUs (AMD EPYC), summing to 92 s.", "r²SCAN+SOC single point with band energies (36 atoms, 3×3×3 k-mesh, bands at 11 k-points): 43 s on 16 vCPUs (AMD EPYC).", "Together these used 1.8 vCPU-hours."]}}